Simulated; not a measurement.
{"formula": "CaCoTeO6", "space_group": "C2", "property": "magnetic ground state among collinear orders", "method": {"name": "r²SCAN+U (U = 2.3 eV on Co)", "program": "dft", "known_error": "On oxides and halides with a U in our tests, it told rightly whether a magnet has a net moment or is an antiferromagnet in 158 of 184, missed measured ordered moments by 0.3 μB on average, and gave an order to 10 of 11 that really have none. Its competing phases and elements may have used one too. Put on one zero, their energies agreed within 0.13 meV per atom in nine of ten, but about one magnetic run in fifty ended in another state."}, "notes": ["The moments are spins alone, and a site's is that within a sphere whose radius is about 0.4 of its atom's shortest bond.", "A label such as O2 counts that element's sites, in the structure's order.", "The values with spin–orbit coupling rest on a further run, with no atom moved and the spins started along c. All the others leave it out.", "The crystal's structure is within 0.1 Å of space group P312.", "In our tests on oxides, the gap in r²SCAN with a U missed measured ones by 0.5 eV on average, and was about as often too wide as too narrow.", "With a U, an order of the d orbitals can distort a crystal far more than it really does."], "caution": "Some of these results are doubtful; see the notes after them.", "values": {"magnetic_order": "ferromagnetic", "kind_of_order_is_decided_in_this_method": false, "net_moment_μB_per_formula_unit": 1.0, "magnetisation_T": 0.11, "site_moments_μB": {"Co": 0.91, "O2": 0.05, "O3": -0.05}, "with_spin_orbit": {"sizes_of_spin_moments_μB": {"Co": 0.91}, "net_spin_moment_μB_per_formula_unit": 1.0}, "without_it_on_the_same_k_points": {"sizes_of_spin_moments_μB": {"Co": 0.91}, "net_spin_moment_μB_per_formula_unit": 1.0}, "list_of_orders": [{"order": "spins opposed in none of the Co–Co pairs at 4.98 Å, all at 5.09 Å and all at 7.11 Å", "energy_meV_per_magnetic_atom": -0.1}, {"order": "parallel spins", "energy_meV_per_magnetic_atom": 0}, {"order": "spins opposed in all of the Co–Co pairs at 4.98 Å, all at 5.09 Å and 1/3 at 7.11 Å", "energy_meV_per_magnetic_atom": 0.6}, {"order": "spins opposed in all of the Co–Co pairs at 4.98 Å, none at 5.09 Å and 2/3 at 7.11 Å", "energy_meV_per_magnetic_atom": 0.7}]}, "structure": {"cell": {"a": 5.028, "b": 8.603, "c": 5.085, "beta": 90.57}, "sites": [["Ca", "2a", 0, 0, 0], ["Co", "2b", 0, 0.6699, 0.5], ["Te", "2b", 0, 0.331, 0.5], ["O", "4c", 0.129, 0.5019, 0.7071], ["O", "4c", 0.1795, 0.8087, 0.7086], ["O", "4c", 0.1908, 0.1835, 0.7113]], "relaxed_in": "r²SCAN+U (U = 2.3 eV on Co)", "starting_structure": "a guess, made by putting other elements into a structure that a learned potential had relaxed, and scaling its cell"}, "ground_state": {"method": "r²SCAN+U", "program": "dft", "energy_above_hull_meV_per_atom": 7}, "notes_on_the_results": {"notes": ["By their coarse meshes of k-points, the list's energies can be several meV off.", "The crystal's relaxation began in space group P312 with 9 atoms in the primitive cell, and didn't keep that symmetry.", "The magnetic order is undecided, since the lowest states are too close to rank with confidence. One of them has opposed spins and no net moment, and the values are for another.", "No state is clearly lower than this one, of those found from 13 collinear starts. The list's distances and energies, per Co, are from rougher runs with fewer k-points, on the structure relaxed from parallel spins. With the full k-points, and relaxed only where that promised a gain, the best other state lies 0.1 meV per Co lower. That is so slight that parallel spins are shown by convention. The gap depends on the order: in r²SCAN+U and on the same k-points, another state, with opposed spins and no net moment, has a gap that is 0.07 eV wider. The list leaves out further states, from +1.2 up.", "The electrons with a U may settle in several states, and this is the lowest that a search found in this cell. The orbitals with a U have less symmetry than the starting structure, and the atoms were free to follow. A run that starts from free atoms' orbitals, with high parallel spins, ends instead in another insulating state with moments of 3.2 μB. That lies 156 meV per atom above the lowest state that a search of the orbitals finds, with both on a starting guess that a learned potential had relaxed and DFT hadn't."]}}